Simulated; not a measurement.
{"formula": "Zr2TaC2", "space_group": "C2/c", "property": "surface energy and work function", "of": {"face": "(0 1 0)", "termination": "Zr, with ZrC2 at 1.65 Å beneath it as cut"}, "method": {"name": "r²SCAN on a slab", "program": "dft", "known_error": "In our r²SCAN tests, work functions were 0.2 eV too low on average and up to 0.7 (37 faces of 16 crystals), and five elements' mean surface energies within 21% of measurement; compounds' are untested."}, "notes": ["The surface stress is rough: in our test on one face of a metal, it went from 0.8 to 1.9 N/m with the mesh and the thickness.", "The cut parts a slightly buckled plane of atoms, and a face that ends in the whole plane can have very different values.", "The cut breaks 26.9 Zr–Ta (3.12 to 3.62 Å), 20.2 Zr–Zr (3.29 to 3.31 Å) and 13.5 Zr–C (2.36 Å) bonds per nm², for the two new faces together.", "The slab is bare and stoichiometric. A learned potential (PET-OMat) chose its cut and starting positions, from which r²SCAN relaxed it. A reconstruction may have been missed, and no other thickness was tried.", "The values leave out spin–orbit coupling."], "structure": {"cell": {"a": 5.589, "b": 9.951, "c": 5.581, "beta": 107.77}, "sites": [["Zr", "4e", 0, 0.0766, 0.25], ["Zr", "4e", 0, 0.7542, 0.25], ["Ta", "4e", 0, 0.4403, 0.25], ["C", "8f", 0.2377, 0.4188, 0.0005]], "relaxed_in": "r²SCAN", "starting_structure": "a calculated one from the Alexandria database", "slab": {"atoms": 30, "thickness_A": 14.9, "surface_cell": {"a": 5.58, "b": 5.59, "gamma": 107.8}}}, "values": {"surface_energy_J_per_m2": 2.66, "work_function_eV": 2.6, "tensile_surface_stress_averaged_over_directions_N_per_m": 0.7, "outer_atoms_move_out_from_slab_middle_A": {"Zr": -0.23}}, "ground_state": {"method": "r²SCAN", "program": "dft", "energy_above_hull_meV_per_atom": 48, "magnetic_order": "none"}, "notes_on_the_results": {"notes": ["Another cut of this face gives 2.56 J/m²."]}, "run_times": {"this_property": ["The learned potential PET-OMat, first guess at the structure, which DFT may not use (10 atoms): 8 s on 4 vCPUs (AMD EPYC).", "The learned potential PET-OMat, screening and relaxations of candidate slabs, 3 runs (at most 112 atoms): from 43 s (1 face) to 3.0 min (17 faces) on 16 vCPUs, summing to 5.0 min.", "r²SCAN relaxation in a fixed cell, 4 runs (cell with vacuum): from 42 s (30 atoms, 49 k-points, 5 steps) to 78 s (60 atoms, 24 k-points, 5 steps) on 16 vCPUs (AMD EPYC), summing to 4.2 min.", "r²SCAN single point, 4 runs: from 46 s (30 atoms, 100 k-points, cell with vacuum) to 1.7 min (60 atoms, 54 k-points, cell with vacuum) on 16 vCPUs, summing to 4.9 min.", "r²SCAN single point, 3 runs (10 atoms): from 53 s (1,400 k-points) to 3.1 min (1,344 k-points) on 4 vCPUs, summing to 6.3 min.", "r²SCAN single point (50 atoms, 48 k-points, cell with vacuum): 5 s on one H100 GPU.", "Together these used 4.2 vCPU-hours and 5 s of an H100.", "These runs were for 4 cuts of its faces together."]}}